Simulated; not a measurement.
{"formula": "Sc4CuAu2Ga", "space_group": "R-3m", "property": "electric field gradients and quadrupole couplings", "method": {"name": "r²SCAN", "program": "dft", "known_error": "These runs use's own PAW data, which differ from the ground state's."}, "notes": ["The gradients are for atoms at rest. Vzz is the tensor's principal value of largest size. A coupling is the size of eQVzz/h, for the isotope's tabulated quadrupole moment Q (Stone, IAEA, INDC(NDS)-0833, 2021). A site's number counts its element's sites in the structure's order.", "Spin–orbit coupling is left out, which can move the gradients at and beside Au. In our tests it moved some heavy elements' by next to nothing, and Bi's in Bi₂Se₃ by over half."], "caution": "Some of these results are doubtful; see the notes after them.", "values": {"sites": {"Sc1": {"Vzz_1e21_V_per_m2": 0.03}, "Sc2": {"Vzz_1e21_V_per_m2": -0.07, "asymmetry": 0.0, "isotope": "45Sc", "quadrupole_coupling_size_MHz": 0.374, "highest_NQR_line_MHz": 0.08}, "Cu": {"Vzz_1e21_V_per_m2": 0.13, "asymmetry": 0.0, "isotope": "63Cu", "quadrupole_coupling_size_MHz": 0.71, "highest_NQR_line_MHz": 0.355}, "Au": {"Vzz_1e21_V_per_m2": 0.35, "asymmetry": 0.0, "Vzz_axis": "along c (towards a neighbouring Sc)", "isotope": "197Au", "quadrupole_coupling_size_MHz": 4.64, "highest_NQR_line_MHz": 2.32}, "Ga": {"Vzz_1e21_V_per_m2": -0.43, "asymmetry": 0.0, "isotope": "69Ga", "quadrupole_coupling_size_MHz": 1.78, "highest_NQR_line_MHz": 0.889}}}, "structure": {"cell": {"a": 4.729, "c": 23.178}, "sites": [["Sc", "6c", 0, 0, 0.1228], ["Sc", "6c", 0, 0, 0.373], ["Cu", "3a", 0, 0, 0], ["Au", "6c", 0, 0, 0.2497], ["Ga", "3b", 0, 0, 0.5]], "relaxed_in": "r²SCAN", "starting_structure": "a calculated one from the Alexandria database"}, "ground_state": {"method": "r²SCAN", "program": "dft", "energy_above_hull_meV_per_atom": 36, "magnetic_order": "none"}, "notes_on_the_results": {"notes": ["By Löwdin's projections in the DFT code, Au's d orbitals hold 9.56 electrons, and dxy + dx²−y² − (dxz + dyz)/2 − dz² is 0.00, with z along the axis of Vzz. These counts move charge from anions to cations, so they compare only between sites with like neighbours, and to about 0.03 electron. A positive imbalance makes Vzz more positive, but uneven p orbitals, which aren't counted, often outweigh it.", "The gradient at Au is less sure than the known error says. Those of linear gold(I) were 11 to 38% too small, and those of square-planar gold(III) up to 1.9 mm/s off, most of all where the measured one is near zero.", "At Sc1, Sc2, Cu and Ga, a coarser mesh of k-points may change the gradient by up to a quarter, or by 0.04 × 10²¹ V/m² where it is small.", "At Sc1 the asymmetry comes out as 0.00, and 45Sc's coupling and highest NQR line as 0.143 and 0.031 MHz. Only Vzz is given as a value, and it shows only that the gradient is near zero, since in a metal so small a one may be mostly the k-mesh's noise."]}, "run_times": {"this_property": ["r²SCAN single point with electric field gradients (8 atoms, 2,916 k-points): 2.5 min on 4 vCPUs (Intel Xeon).", "r²SCAN single point with electric field gradients on a coarser k-mesh as a check (8 atoms, 1,372 k-points): 26 s on 4 vCPUs (Intel Xeon).", "r²SCAN single point (8 atoms, 784 k-points): 30 s on 4 vCPUs (AMD EPYC).", "Together these used 14 vCPU-minutes."]}}